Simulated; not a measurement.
{"formula": "LaPS", "space_group": "Pnma", "property": "refractive index and optical absorption", "method": {"name": "r²SCAN by independent particles, moved to HSE06's gap, without excitons, local fields, phonons or spin–orbit coupling", "program": "dft", "known_error": "In our tests on 54 crystals with direct gaps over 1.2 eV, it missed the refractive index measured below the gap by 3% on average, while Abbe numbers were about a quarter too high, and absorption near the edge was often only half the measured."}, "notes": ["r²SCAN misplaces the f levels of La, so the transitions from or to them are unreliable.", "Coordinates of k are in the reciprocal axes of the conventional cell."], "caution": "Some of these results are doubtful; see the notes after them.", "values": {"refractive_index_at_long_wavelengths": 2.98, "electronic_permittivity": 8.89, "refractive_index_at_589_nm": 3.3, "refractive_index_at_589_nm_by_polarisation": {"along a": 3.32, "along b": 3.56, "along c": 3.05}, "birefringence_at_long_wavelengths": 0.15, "birefringence_at_589_nm": 0.51, "abbe_number": null, "onset_of_direct_absorption_at_1_per_μm_eV": 1.49, "onset_above_band_gap_eV": 0.75, "onset_of_direct_absorption_at_10_per_μm_eV": 2.62, "direct_absorption_at_589_nm_per_μm": 5.2, "efficiency_of_an_ideal_solar_cell_0.5_μm_thick_by_direct_absorption_percent": 11.9}, "structure": {"cell": {"a": 5.737, "b": 5.636, "c": 17.341}, "sites": [["La", "4c", 0.0162, 0.25, 0.1374], ["La", "4c", 0.4831, 0.25, 0.8503], ["P", "8d", 0.1878, 0.0498, 0.503], ["S", "4c", 0.0143, 0.25, 0.311], ["S", "4c", 0.4877, 0.25, 0.6801]], "relaxed_in": "r²SCAN", "starting_structure": "a calculated one from the Materials Project"}, "ground_state": {"method": "r²SCAN", "program": "dft", "energy_above_hull_meV_per_atom": 0, "magnetic_order": "none"}, "notes_on_the_results": {"notes": ["Every transition is moved up by 0.45 eV, which makes the least direct gap 1.29 eV, as in HSE06. The band gap in HSE06 is 0.73 eV, and without phonons nothing is absorbed between the two.", "The transition across r²SCAN's least direct gap, at a point near k = (0.48, 0, 0), is forbidden or nearly so: its Kane energy 2|p|²/m is under 0.01 eV. The first transition at that point whose mean Kane energy is 1 eV or more lies 1.86 eV higher.", "Some polarisation reaches 1 per μm at 1.47 eV, and at 1.98 eV all of them do, a spread of 0.52 eV. By axis, it is first reached at 1.92 eV along a, 1.98 eV along b and 1.47 eV along c.", "Up to 8 eV, the mean ε₂, smoothed, has a peak of 12 at 4.8 eV.", "Light of 589 nm lies above the direct gap, so the index there is the real part of a complex one, which we haven't tested and which can change fast with the wavelength. The mean index rises by 0.1927 from 656 to 486 nm, for an Abbe number of 12.0, which doesn't count, since the crystal absorbs at or near those wavelengths.", "Sunlight (AM1.5G) offers 58.7 mA/cm² above the band gap of 0.73 eV, of which a film 500 nm thick on a mirror, with no reflection at its front, absorbs 29.5. With only the radiative loss of a perfect absorber with that gap, a film's efficiency would be 11.9%. That counts only direct absorption. With so indirect a gap a real film also absorbs with a phonon's help, as silicon does, and could be far more efficient.", "The onsets share the error of HSE06's gap. In our tests on 27 semiconductors to which it gave under 1 eV, HSE06 missed the measured gap by 0.2 eV on average.", "The remaining notes are on the crystal's structure and ground state.", "Learned potentials relaxed some other structures of this formula and put them higher, and DFT didn't calculate them, so one may still be lower.", "In r²SCAN, a gap as narrow as this crystal's is often half the real one, or less."]}, "run_times": {"this_property": ["HSE06 single point with band energies (24 atoms, 18 k-points, bands at 5 k-points): 1.9 min on 32 vCPUs (AMD EPYC).", "r²SCAN single point with independent-particle optics, 2 runs (24 atoms, 72 k-points): 58 s (1 k-point for the optics, 131 empty bands) and 20 min (200 empty bands) on 16 vCPUs (AMD EPYC).", "Together these used 6.5 vCPU-hours."]}}